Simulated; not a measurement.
{"formula": "CaTiVIr2", "space_group": "I-4m2", "property": "optical response and colour of a metal", "method": {"name": "r²SCAN", "program": "dft", "known_error": "In our tests on 21 metals, its reflectance near 633 nm missed the measured one by 4 percentage points in the median, but by 19 to 28 in copper, TiN and AuAl₂, and in an earlier test by 38 in VN."}, "notes": ["The spectrum is that of independent particles, without local fields or spin–orbit coupling. The free electrons' damping isn't calculated, but taken as 0.1 eV. The transitions between bands are smeared by 0.1 eV, and their lifetimes, which would smooth peaks and dips, are left out.", "A reflectance is a flat surface's at normal incidence, and the colour is that of its mirror reflection in daylight. They and ε are means over polarisations. The film is free-standing and has that mean ε, and the sunlight is AM1.5G. The sphere is far smaller than the wavelength, and a value for a range is a mean over photon energy. The dip is the lowest clear local minimum from 390 to 750 nm, and its place is only rough.", "The lowest plasmon is taken as the first energy at which ε₁ rises through zero with an ε₂ under 2, or under 5 if that zero is sharp. The strongest peak of energy loss can lie far higher. Over 8 eV ε₁ often grazes zero, so the plasmon can be many eV wide, and another zero could have counted. Its energy hasn't been tested against measurement."], "values": {"unscreened_plasma_energy_of_free_electrons_eV": 3.21, "polarisation_of_plasmon_and_onset": "none, as they are those of the mean ε", "lowest_plasmon_eV": 12.61, "interband_onset_eV": null, "reflectance_percent": {"450 nm": 38, "550 nm": 44, "633 nm": 46, "650 nm": 46}, "permittivity_at_633_nm": {"ε1": 5.3, "ε2": 16}, "dip_in_reflectance": {"wavelength_nm": 440, "reflectance_percent": 38}, "interband_ε2": {"0.5 eV": 64, "0.75 eV": 43, "1 eV": 21, "1.25 eV": 18, "1.5 eV": 18, "2 eV": 16, "3 eV": 11, "5 eV": 16}, "colour_CIELAB": {"L*": 73, "a*": -2, "b*": 6, "C*": 6}, "sunlight_absorbed_by_an_opaque_piece_percent": 50, "daylight_through_a_10_nm_film_percent": 30, "width_of_hyperbolic_range_eV": 0.0, "absorption_of_a_small_sphere_in_water_um2_per_um3": {"400 to 700 nm": 14, "700 to 1350 nm": 6.7}, "mean_interband_ε2_from_800_to_2500_nm": 30}, "structure": {"cell": {"a": 4.23, "c": 10.442}, "sites": [["Ca", "2a", 0, 0, 0], ["Ti", "2c", 0, 0.5, 0.25], ["V", "2d", 0, 0.5, 0.75], ["Ir", "4e", 0, 0, 0.3761]], "relaxed_in": "r²SCAN", "starting_structure": "a calculated one from the Alexandria database"}, "ground_state": {"method": "r²SCAN", "program": "dft", "energy_above_hull_meV_per_atom": 39, "magnetic_order": "none"}, "notes_on_the_results": {"notes": ["The mean ε₁ first rises through zero at 1.15 eV, but with an ε₂ of 19 that is too damped to count as a plasmon. The lowest zero that is sharp, or has little loss, is the plasmon at 12.61 eV.", "Up to 8 eV, the mean ε₂ of the transitions between bands has a local peak of 17 at 4.6 eV. It is already over 1 at 0.3 eV, the lowest energy that is looked at, so no onset is given. A clear window, in which it stays under 1 just above the plasmon, is looked for only where the plasmon lies under 5 eV.", "Between 0.5 and 5 eV, a small sphere of it in water absorbs with its most prominent peak at 2.68 eV, where its cross-section for each volume is 18 μm² per μm³ and ε is 1.3 + 12i for the polarisation that absorbs most. By 5 eV that cross-section has risen further, to 34. The sphere's plasmon needs ε₁ near −3.5 and a small ε₂.", "From 1.04 eV to 1.82 eV, ε₁ is negative for one polarisation and positive for another, and that is the widest of several such stretches. But to count as hyperbolic it has to be larger in size than ε₂ in both, and no such range is 0.05 eV wide. Within that stretch it comes nearest at 1.19 eV, where ε is 5.0 + 17i across c and −6.3 + 22i along c."]}, "run_times": {"this_property": ["r²SCAN single point with independent-particle optics (5 atoms, 600 k-points, 88 bands, k·p interpolation between the k-points): 68 s on 4 vCPUs (AMD EPYC)."]}}